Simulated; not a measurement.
{"formula": "Sm3RuO7", "space_group": "Amm2", "property": "lattice thermal conductivity", "of": {"temperature_K": 300}, "method": {"name": "the phonons' Boltzmann equation with three-phonon, four-phonon and isotope scattering but none by spins, and wave-like tunnelling between branches, on forces from r²SCAN", "program": "Our DFT code, phono3py 4.13 and FourPhonon 1.3, with our own scripts for the force constants", "known_error": "In our test of r²SCAN near 300 K on 7 crystals with such strongly damped phonons, it was typically a factor of 1.4 from the measured value, and mostly too low. None of those was a metal or a magnet, or held hydrogen."}, "notes": ["The conductivity is a mean over directions, for the perfect lattice as it is at 0 K, whether or not that survives to this temperature.", "The force constants were fitted to the forces in 36 randomly displaced supercells, with Born charges found by perturbation theory in our DFT code with PBEsol+U, on the crystal as relaxed in that, with a U of 3.5 eV on Ru.", "The strongest bonds set the cubic forces' share, which says little of a loosely held atom.", "The carriers' medians are weighted by the heat that each mode carries, and that of the free path needn't be the product of the other two. These medians follow whichever modes still carry the heat, so more scattering can raise them.", "Branches are counted from the lowest at each wavevector.", "The phonons' mesh has 250 wavevectors, and a listed mode's share of the heat is that of all its equivalent wavevectors together. The modes nearest Γ also stand for the longer waves that the mesh misses, so their shares, and those of the lowest frequencies, depend on the mesh. The four-phonon rates are sampled at random, so the lifetime and share of a mode that is scattered mostly that way can be far off.", "Tunnelling between branches is in the conductivity, and is left out of the shares of the heat and of the medians.", "The 4f levels of Sm, which scatter phonons and hold heat in a real crystal, are left out.", "An element's sites are numbered in the order in which the structure lists them.", "The heat capacity and the diffusivity too are the vibrations' alone.", "Wavevectors q are in the reciprocal axes of the conventional cell.", "Our tests of these vibrations against measurement had no crystal with a partly filled 4f shell in the core.", "The remaining notes are on the crystal's structure and ground state.", "Sm is calculated as trivalent, with its 4f electrons held in the core, so their moment and levels are left out. Its PAW file is pslibrary's, regenerated with an added f projector that was set by agreement with VASP.", "Sm's empty 4f level may really lie below the conduction band, and narrow the gap.", "r²SCAN can choose the wrong magnetic order, or give one to a crystal that really has none."], "caution": "Some of these results are doubtful; see the notes after them.", "structure": {"cell": {"a": 7.431, "b": 10.722, "c": 7.449}, "sites": [["Sm", "4c", 0.2475, 0, 0], ["Sm", "4d", 0, 0.2196, 0.3357], ["Sm", "4e", 0.5, 0.2268, 0.7306], ["Ru", "4c", 0.2515, 0, 0.537], ["O", "2a", 0, 0, 0.4583], ["O", "2b", 0.5, 0, 0.6264], ["O", "4d", 0, 0.1336, 0.0583], ["O", "4e", 0.5, 0.1312, 0.0069], ["O", "8f", 0.2117, 0.126, 0.7279], ["O", "8f", 0.2927, 0.1287, 0.3638]], "relaxed_in": "r²SCAN", "starting_structure": "a measured one from the Crystallography Open Database"}, "values": {"conductivity_W_per_m_K": 2.5, "conductivity_by_axis_W_per_m_K": {"a": 3.4, "b": 2.4, "c": 1.8}, "isotopically_pure_conductivity_W_per_m_K": 2.5, "conductivity_in_100_nm_grains_W_per_m_K": 1.9, "conductivity_by_axis_within_one_100_nm_grain_W_per_m_K": {"a": 2.5, "b": 1.7, "c": 1.6}, "frequency_below_which_heat_is_carried_in_100_nm_grains_cm-1": {"50%": 62, "90%": 271}, "percent_of_heat_by_the_lowest_three_branches_in_100_nm_grains": 52, "lattice_thermal_diffusivity_mm2_per_s": 1.0, "isochoric_heat_capacity_MJ_per_m3_K": 2.45, "heat_carriers": {"median_free_path_nm": 22, "median_speed_km_per_s": 2.8, "median_lifetime_ps": 7.5, "percent_of_heat_capacity_that_carries_half_the_heat": 0.38}, "frequency_below_which_heat_is_carried_cm-1": {"50%": 44, "90%": 236}, "percent_of_heat_by_frequency_cm-1": {"0 to 50": 55, "50 to 100": 17, "100 to 150": 8, "150 to 200": 6, "200 to 250": 6, "250 to 300": 2, "300 to 350": 2, "over 350": 5}, "percent_of_heat_by_branch": {"1": 23, "2": 30, "3": 12, "4": 2, "5": 1, "6": 1, "7 to 66": 30}, "modes_that_carry_the_most_heat": [{"branch": 1, "at": "q = (1/5, 0, 0)", "equivalent_wavevectors": 2, "frequency_cm-1": 25, "speed_km_per_s": 2.7, "lifetime_ps": 71, "percent_of_heat": 6.5}, {"branch": 2, "at": "q = (1/5, 1/5, 0)", "equivalent_wavevectors": 4, "frequency_cm-1": 34, "speed_km_per_s": 2.9, "lifetime_ps": 39, "percent_of_heat": 6.1}, {"branch": 2, "at": "q = (0, 1/5, 0)", "equivalent_wavevectors": 2, "frequency_cm-1": 23, "speed_km_per_s": 3.6, "lifetime_ps": 53, "percent_of_heat": 4.8}, {"branch": 3, "at": "q = (0, 1/5, 0)", "equivalent_wavevectors": 2, "frequency_cm-1": 38, "speed_km_per_s": 6.0, "lifetime_ps": 18, "percent_of_heat": 4.6}, {"branch": 2, "at": "q = (1/5, 0, 0)", "equivalent_wavevectors": 2, "frequency_cm-1": 32, "speed_km_per_s": 3.5, "lifetime_ps": 28, "percent_of_heat": 4.2}, {"branch": 1, "at": "q = (0, 1/5, 0)", "equivalent_wavevectors": 2, "frequency_cm-1": 20, "speed_km_per_s": 3.2, "lifetime_ps": 55, "percent_of_heat": 4.0}, {"branch": 2, "at": "q = (1/5, 1/5, 1/5)", "equivalent_wavevectors": 8, "frequency_cm-1": 44, "speed_km_per_s": 2.8, "lifetime_ps": 13, "percent_of_heat": 3.6}, {"branch": 1, "at": "q = (1/5, 1/5, 0)", "equivalent_wavevectors": 4, "frequency_cm-1": 31, "speed_km_per_s": 2.6, "lifetime_ps": 23, "percent_of_heat": 3.0}], "heat_capacity_weighted_anharmonic_linewidth_percent_of_frequency": 4.4, "cubic_forces_at_classical_thermal_displacements_percent_of_harmonic": 15, "four_phonon_percent_of_heat_carrying_phonons_scattering": 19, "tunnelling_percent_of_conductivity": 23}, "ground_state": {"method": "r²SCAN", "program": "our DFT code", "energy_above_hull_meV_per_atom": 0, "magnetic_order_without_4f_moments": "antiferromagnetic"}, "notes_on_the_results": {"notes": ["The forces are those of the antiferromagnetic state that was calculated, at 0 K. Its spins then have less symmetry than the crystal, so the fit averages the force constants over their domains, and misses the harmonic forces by 0.3%. Heat that the spins carry is left out, and so is their scattering of phonons. That scattering would lower the lattice's part, above all where the spins are disordered. In our test at 300 K, MnF₂, MnO and MnTe, and NiO and Fe₂O₃ with a U, came out at 0.7 to 1.4 times their measured conductivities, but Cr₂O₃ at 3.4 times.", "The conductivity would be 24% higher without four-phonon scattering, and unchanged in the relaxation-time approximation.", "Our own correction for the longest sound waves, which phono3py's mesh samples poorly, gives 13% of the conductivity.", "The grains' walls are taken to scatter every phonon. The conductivity in grains includes 0.57 W/(m K) of tunnelling, which was calculated again with the walls' scattering added to the modes' widths. The values by axis within one grain include tunnelling.", "Tunnelling isn't calculated again for the mean values without four-phonon scattering and with one isotope of each element, but is held at 0.57 W/(m K).", "By the fitted force constants, the lowest optical mode at Γ is 72 cm⁻¹, moving the atoms mostly along c, with 95% of its kinetic energy on Sm (93% on Sm1); and the lowest mode of the waves that double the cell, at q = (0, 1/2, 1/2), is 22 cm⁻¹, moving the atoms mostly along c, with 74% of its kinetic energy on Sm (69% on Sm1) and 17% on O (11% on O6). Under 40 cm⁻¹ the fit can be off by tens of cm⁻¹, and can hide a weak instability. A mode can be low because its atoms are heavy, so these shares needn't show which atom is held most loosely.", "At 300 K its phonons are strongly damped. Heat then also shifts their frequencies, which is left out, and can change the value by a third or more.", "A separate calculation of its harmonic spectrum, by frozen waves, found no imaginary mode at its own wavevectors.", "The remaining notes are on the crystal's structure and ground state.", "The crystal's relaxation began in space group Cmcm with 22 atoms in the primitive cell, and didn't keep that symmetry.", "The pattern of the opposed spins is in doubt, since the order that was lowest in rougher runs seems to lack a change of structure by which the ground state gained. In rougher runs, whose k-points may differ, another magnetic order lies only 1.8 meV per Ru above the one that is given, and has a gap in r²SCAN that is about 0.3 eV narrower.", "Without a U, the gap in r²SCAN of a compound with moments on an open d shell can be several times too narrow.", "The ground state leaves out spin–orbit coupling, which is strong on Ru, and can change or remove the moments, and with them the order and any gap."]}, "run_times": {"this_property": ["Drawing of randomly displaced supercells: 4 s on 4 vCPUs (AMD EPYC).", "Our DFT code, r²SCAN single point, 40 runs (spin-polarised): from 38 s (132 atoms, 4 k-points) to 6.4 min (220 atoms, 9 k-points) on 16 vCPUs (AMD EPYC), summing to 84 min.", "Our DFT code, PBEsol+U single point, 2 runs (44 atoms, spin-polarised): 47 s (24 k-points) and 91 s (75 k-points) on 16 vCPUs (AMD EPYC).", "Our DFT code, PBEsol+U relaxation (44 atoms, 24 k-points, spin-polarised, 7 steps): 5.4 min on 16 vCPUs (Intel Xeon).", "Our DFT code, PBEsol+U single point with band energies, 3 runs (44 atoms, 75 k-points, spin-polarised): from 2.0 min (bands at 17 k-points) to 8.0 min (bands at 70 k-points) on 16 vCPUs, summing to 14 min.", "Our DFT code, PBEsol+U DFPT permittivity and Born charges with their ground state (44 atoms, 45 k-points, 96-point k-mesh for the field's response in a reduced basis, spin-polarised): 13 min on 32 vCPUs (AMD EPYC).", "phono3py and FourPhonon, phonon Boltzmann transport with three-phonon scattering and randomly sampled four-phonon processes, after a fit of force constants to given forces (22 atoms, 250 three-phonon q-points): 5.2 min on 16 vCPUs (Intel Xeon).", "Together these used 36 vCPU-hours."]}}